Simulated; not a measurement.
{"formula": "Ca6Pt2In", "space_group": "Immm", "property": "electric field gradients and quadrupole couplings", "method": {"name": "r²SCAN", "program": "dft", "known_error": "These runs use the DFT code's usual PAW data, as the ground state did."}, "notes": ["The gradients are for atoms at rest. Vzz is the tensor's principal value of largest size. A coupling is the size of eQVzz/h, for the isotope's tabulated quadrupole moment Q (Stone, IAEA, INDC(NDS)-0833, 2021). A site's number counts its element's sites in the structure's order.", "Spin–orbit coupling is left out, which can move the gradients at and beside Pt and In. In our tests it moved some heavy elements' by next to nothing, and Bi's in Bi₂Se₃ by over half.", "The gradients are those of the magnetic state, whose order, uneven filling of the orbitals or slight distortion can give a site a gradient or an asymmetry that the structure's symmetry forbids. Where it makes a site's atoms differ, the largest is given. An NQR line leaves out the hyperfine field of that order, which would split it."], "caution": "Some of these results are doubtful; see the notes after them.", "structure": {"cell": {"a": 9.622, "b": 9.769, "c": 11.069}, "sites": [["Ca", "8l", 0, 0.3038, 0.2445], ["Ca", "8m", 0.1788, 0, 0.1568], ["Ca", "8n", 0.2937, 0.3225, 0], ["Pt", "4g", 0, 0.1965, 0], ["Pt", "4i", 0, 0, 0.3675], ["In", "2b", 0, 0.5, 0.5], ["In", "2d", 0.5, 0, 0.5]], "relaxed_in": "r²SCAN", "starting_structure": "a calculated one from the Alexandria database"}, "values": {"sites": {"Ca1": {"Vzz_1e21_V_per_m2": -2.37, "asymmetry": 0.97, "isotope": "43Ca", "quadrupole_coupling_size_MHz": 2.34, "highest_NQR_line_MHz": 0.45}, "Ca2": {"Vzz_1e21_V_per_m2": -1.42, "asymmetry": 0.53, "isotope": "43Ca", "quadrupole_coupling_size_MHz": 1.4, "highest_NQR_line_MHz": 0.292}, "Ca3": {"Vzz_1e21_V_per_m2": -2.72, "asymmetry": 0.03, "isotope": "43Ca", "quadrupole_coupling_size_MHz": 2.68, "highest_NQR_line_MHz": 0.574}, "Pt1": {"Vzz_1e21_V_per_m2": -14.5, "asymmetry": 0.68, "Vzz_axis": "along b (towards a neighbouring In)"}, "Pt2": {"Vzz_1e21_V_per_m2": -6.87, "asymmetry": 0.33, "Vzz_axis": "along c (towards a neighbouring Pt)"}, "In1": {"Vzz_1e21_V_per_m2": -6.82, "asymmetry": 0.47, "isotope": "115In", "quadrupole_coupling_size_MHz": 127, "highest_NQR_line_MHz": 20.8}, "In2": {"Vzz_1e21_V_per_m2": -2.69, "asymmetry": 0.41, "isotope": "115In", "quadrupole_coupling_size_MHz": 50.2, "highest_NQR_line_MHz": 8.25}}}, "ground_state": {"method": "r²SCAN", "program": "dft", "energy_above_hull_meV_per_atom": 45, "magnetic_order": "ferromagnetic"}, "notes_on_the_results": {"notes": ["At Pt2, a coarser mesh of k-points changes the gradient by 7%.", "The gradient at Pt1 and Pt2 is what is left of large parts that cancel.", "At Ca1, Ca2, Ca3, In1 and In2, a coarser mesh of k-points may change the gradient by up to a quarter, or by 0.04 × 10²¹ V/m² where it is small.", "We haven't compared a gradient at Pt1 and Pt2 with measurement, so the known error doesn't cover it.", "Where the asymmetry is near 1, Vzz's sign and axis say little.", "The remaining notes are on the crystal's structure and ground state.", "DFT often gives a metal weak moments that the real one lacks, so this one's may not be real."]}, "run_times": {"this_property": ["r²SCAN single point with electric field gradients (18 atoms, 384 k-points, spin-polarised): 5.0 min on 16 vCPUs (Intel Xeon).", "r²SCAN single point with electric field gradients on a coarser k-mesh as a check (18 atoms, 192 k-points, spin-polarised): 3.7 min on 16 vCPUs (Intel Xeon).", "Together these used 2.3 vCPU-hours."]}}